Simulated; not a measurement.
{"formula": "Li2SrSbH", "space_group": "Cmcm", "property": "band gap", "method": {"name": "HSE06, without phonons or spin–orbit coupling, but for the values that name the coupling", "program": "dft", "known_error": "In our tests on 150 semiconductors to which it gave 1 to 4 eV, HSE06 missed the measured gap by 0.3 eV on average, and was up to about 1 eV too narrow in ionic ones."}, "notes": ["HSE06's band edges were sought on its k-mesh, at points where the ground state's bands lie at or near their edges, and where its own levels pointed to a narrower gap. So a place that symmetry doesn't fix is usually taken from those bands, and is only rough.", "The change that spin–orbit coupling makes to the gap is from HSE06 made self-consistent with it.", "In our tests on 16 gaps under 4 eV, HSE06 with the coupling was 0.2 eV narrower than measured on average, and it can be 1 eV narrower in an ionic crystal.", "Coordinates of k are in the reciprocal axes of the conventional cell."], "values": {"band_gap_eV": 1.6, "gap_type": "indirect", "valence_top_at": "zone-boundary point k = (0, 1, 0)", "conduction_bottom_at": "near k = (0.38, 0, 0)", "least_direct_gap_eV": 1.75, "least_direct_gap_at": "zone-boundary point k = (0, 1, 0)", "band_gap_with_spin_orbit_eV": 1.47, "least_direct_gap_with_spin_orbit_eV": 1.63}, "structure": {"cell": {"a": 4.578, "b": 11.621, "c": 7.536}, "sites": [["Li", "8f", 0, 0.1547, 0.0603], ["Sr", "4c", 0, 0.426, 0.25], ["Sb", "4c", 0, 0.7086, 0.25], ["H", "4a", 0, 0, 0]], "relaxed_in": "r²SCAN", "starting_structure": "a calculated one from the Alexandria database"}, "ground_state": {"method": "r²SCAN", "program": "dft", "energy_above_hull_meV_per_atom": 70, "band_gap_eV": 1.45, "band_gap_with_spin_orbit_eV": 1.33, "magnetic_order": "none"}, "run_times": {"this_property": ["HSE06 single point with band energies, 2 runs (10 atoms): 16 s (32 k-points, bands at 2 k-points) and 22 s (108 k-points, bands at 4 k-points) on 16 vCPUs (Intel Xeon).", "HSE06+SOC single point with band energies (10 atoms, 32 k-points, bands at 2 k-points): 93 s on 16 vCPUs (Intel Xeon).", "Together these used 35 vCPU-minutes."]}}